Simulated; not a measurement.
{"formula": "BaCa5Mg2", "space_group": "Immm", "property": "Bader charges", "method": {"name": "r²SCAN, with Bader's analysis of the density", "program": "our DFT code", "known_error": "In our tests on over 100 crystals, our DFT code's and VASP's mean charges of an element differed by 0.01 e in the median, and by about 0.3 e at most, in perchlorates, where our DFT code's match a calculation with all the electrons."}, "notes": ["A Bader charge is not an oxidation state: in a salt it's usually smaller, and in an alloy it also counts how the atoms share the space.", "Our own script averages the atoms' charges, and gives any maximum of the density on a bond between two like atoms of a non-metal or metalloid to those atoms."], "caution": "Some of these results are doubtful; see the notes after them.", "values": {"mean_charges_e": null}, "structure": {"cell": {"a": 4.059, "b": 11.339, "c": 14.259}, "sites": [["Ba", "2a", 0, 0, 0], ["Ca", "2d", 0.5, 0, 0.5], ["Ca", "8l", 0, 0.2129, 0.3578], ["Mg", "4j", 0.5, 0, 0.2423]], "relaxed_in": "r²SCAN", "starting_structure": "a calculated one from the Alexandria database"}, "ground_state": {"method": "r²SCAN", "program": "our DFT code", "energy_above_hull_meV_per_atom": 67, "magnetic_order": "antiferromagnetic"}, "notes_on_the_results": {"notes": ["A run for this analysis departs from the ground state's: a moment differs by 0.24 μB. So one of the two isn't converged, or they are in different states. For that reason its figures, which follow, don't count as the crystal's values.", "Bader charges, in e, as each element's mean: Ba +0.85 and Mg −2.07.", "The density has maxima away from the nuclei, whose 0.95 electrons per formula unit belong to no atom.", "Some are so faint that a small change of the density could remove them. Ca has +0.85 e with them and about +0.66 without, so its charge is not settled.", "The atoms' regions have mean volumes, in Å³, of: Ba 40.9, Ca 27.1 and Mg 66.9. They leave out 5% of the cell, where the density is under 0.001 electrons per bohr³ or belongs to no atom.", "The remaining notes are on the crystal's structure and ground state.", "DFT often gives a metal weak moments that the real one lacks, so this one's may not be real.", "In its magnetic order, a distortion strains the crystal by up to 0.3%, which is averaged out in the structure that is given."]}, "run_times": {"this_property": ["Our DFT code, r²SCAN single point with Bader charges, 2 runs (16 atoms, 160 k-points, spin-polarised): 9.5 to 10 min each on 16 vCPUs (Intel Xeon)."]}}